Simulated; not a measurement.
{"formula": "CsBaAu3H6", "space_group": "R3", "property": "refractive index and optical absorption", "method": {"name": "r²SCAN by independent particles, moved to HSE06's gap, without excitons, local fields, phonons or spin–orbit coupling", "program": "dft", "known_error": "In our tests on 54 crystals with direct gaps over 1.2 eV, it missed the refractive index measured below the gap by 3% on average, while Abbe numbers were about a quarter too high, and absorption near the edge was often only half the measured."}, "notes": ["If p, d or f levels of Au form a band edge, spin–orbit coupling mixes them, which can shrink the spread between polarisations.", "The onsets share the error of HSE06's gap. In our tests on 150 semiconductors to which it gave 1 to 4 eV, HSE06 missed the measured gap by 0.3 eV on average, and was up to about 1 eV too narrow in ionic ones.", "Coordinates of k are in the reciprocal axes of the conventional cell.", "The remaining notes are on the crystal's structure and ground state.", "The gap in r²SCAN is typically 20 to 30% too narrow, by our tests.", "With spin–orbit coupling a gap in r²SCAN is usually too narrow, so it needn't be nearer the real one than the gap without."], "caution": "Some of these results are doubtful; see the notes after them.", "structure": {"cell": {"a": 7.822, "c": 14.299}, "sites": [["Cs", "3a", 0, 0, 0], ["Ba", "3a", 0, 0, 0.4871], ["Au", "9b", 0.0726, 0.5547, 0.9351], ["H", "9b", 0.0445, 0.2812, 0.3643], ["H", "9b", 0.0649, 0.6661, 0.8389]], "relaxed_in": "r²SCAN", "starting_structure": "a calculated one from the Alexandria database"}, "values": {"refractive_index_at_long_wavelengths": 2.0, "electronic_permittivity": 4.0, "refractive_index_at_589_nm": 2.12, "refractive_index_at_589_nm_by_polarisation": {"across c": 2.17, "along c": 2.0}, "birefringence_at_long_wavelengths": 0.104, "birefringence_at_589_nm": 0.166, "abbe_number": 11, "onset_of_direct_absorption_at_1_per_μm_eV": 3.43, "onset_above_band_gap_eV": 0.1, "onset_of_direct_absorption_at_10_per_μm_eV": 3.62, "direct_absorption_at_589_nm_per_μm": 0, "efficiency_of_an_ideal_solar_cell_0.5_μm_thick_by_direct_absorption_percent": 1.5}, "ground_state": {"method": "r²SCAN", "program": "dft", "energy_above_hull_meV_per_atom": 48, "magnetic_order": "none"}, "notes_on_the_results": {"notes": ["Every transition is moved up by 0.40 eV, which makes the least direct gap 3.43 eV, as in HSE06. The band gap in HSE06 is 3.32 eV, and without phonons nothing is absorbed between the two.", "The transition across r²SCAN's least direct gap, at a point near k = (0, 0, 1.44), is allowed: its Kane energy 2|p|²/m is 4.41 eV, as a mean over polarisations (6.6 across c and 0.00 along c). That is summed over the 2 transitions within about 0.03 eV of the lowest.", "Some polarisation reaches 1 per μm at 3.43 eV, and at 3.72 eV all of them do, a spread of 0.29 eV. By axis, it is first reached at 3.43 eV across c and 3.72 eV along c.", "Up to 10 eV, the mean ε₂, smoothed by 0.1 eV, has peaks of 5.2 at 3.9 eV, 4.5 at 4.6 eV and 3.8 at 6.4 eV.", "Spin–orbit coupling, which is left out, narrows the least direct gap by 0.24 eV, and may move the onsets by as much."]}, "run_times": {"this_property": ["HSE06 single point with band energies (11 atoms, 50 k-points, bands at 5 k-points): 38 s on 16 vCPUs (Intel Xeon).", "r²SCAN single point with independent-particle optics (11 atoms, 81 k-points, 94 bands, k·p interpolation between the k-points): 68 s on 4 vCPUs (Intel Xeon).", "r²SCAN single point with independent-particle optics (11 atoms, 81 k-points, 1 k-point for the optics, 27 empty bands): 27 s on 4 vCPUs (Intel Xeon).", "Together these used 16 vCPU-minutes."]}}